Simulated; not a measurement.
{"formula": "Pr2O2Te", "space_group": "I4/mmm", "property": "relaxed structure and formation energy", "method": {"name": "r²SCAN", "program": "our DFT code", "known_error": "On compounds of trivalent lanthanides with 4f in the core in our tests, it missed measured volumes by 1.5% and five formation enthalpies by 0.1 eV per atom on average. Its competing phases and elements may have used one too. Put on one zero, their energies agreed within 0.13 meV per atom in nine of ten, but about one magnetic run in fifty ended in another state."}, "notes": ["A learned potential took the relaxation's first steps, and DFT finished it. No distortion of lower symmetry was looked for, except any that an order of spins or orbitals brings, so the crystal may be unstable against one.", "The values with spin–orbit coupling rest on a further run, with no atom moved. All the others leave it out. In our tests on six compounds, our DFT code and VASP differed by 0.01 eV per atom on average in the coupling's effect on the formation energy.", "The hull is built from a list of measured and predicted phases of these elements, in the same method. Most of those were relaxed by a learned potential and then loosely by DFT, which in a few left the potential's cell as it was.", "The formation energy is relative to double hcp Pr, O₂ molecules and trigonal Te.", "Pr is calculated as trivalent, with its 4f electrons held in the core, so their moment and levels are left out. Its PAW file is pslibrary's, regenerated with an added f projector that was set by agreement with VASP.", "Holding 4f in the core leaves false steps in formation energy from one lanthanide to the next. In our tests against measurement, and relative to La₂O₃, the sesquioxides in plain r²SCAN are bound too weakly by 0.4 eV for each Pr, 0.25 for Nd and 0.1 for Sm, and too strongly by up to 0.1 for Tb to Er and 0.2 for Tm. Gd's and Lu's, with 4f in the valence, are 0.15 and 0.2 too weak on that scale. The steps are smaller in alloys. The energy above the hull mostly cancels these steps. A frozen 4f shell overstates the lanthanides' contraction. In our r²SCAN tests against measured cells, insulators' volumes were typically 2% too large with Pr or Nd and 1 to 2% too small with Dy to Tm, against 0.5% too large with Y, La or Lu. Pr's filled 4f level can really lie above the anions' bands, and narrow the gap greatly. Pr₂O₃'s measured optical gap is 3.9 eV (quoted by Boust et al., arXiv:2110.00400), while in our test HSE06 gave 5.3 with Pr's 4f shell frozen.", "The gap in r²SCAN is usually too narrow, unless a real 4f level lies inside it.", "With spin–orbit coupling a gap in r²SCAN is usually too narrow, so it needn't be nearer the real one than the gap without.", "Its values with spin–orbit coupling are our DFT code's without it, plus the changes that VASP finds in r²SCAN, since our DFT code can't add it with our PAW files that hold 4f electrons in the core."], "values": {"formation_energy_eV_per_atom": -3.135, "energy_above_hull_meV_per_atom": 0, "band_gap_eV": 2.05, "gap_is_direct": false, "least_direct_gap_eV": 2.63, "density_g_per_cm3": 6.68, "volume_Å3_per_atom": 21.93, "magnetic_order_without_4f_moments": "none", "formation_energy_with_spin_orbit_eV_per_atom": -3.124, "band_gap_with_spin_orbit_eV": 1.93, "least_direct_gap_with_spin_orbit_eV": 2.36, "dimensions_of_bonding": 3, "is_polar": false, "nearest_neighbours_Å": {"Pr–O": 2.37, "Pr–Te": 3.57}, "neighbours": {"Pr": "4 O at 2.37 Å and 4 Te at 3.57 Å [PrO₄Te₄ square antiprism]", "O": "4 Pr at 2.37 Å", "Te": "8 Pr at 3.57 Å"}, "shortest_distances_of_other_pairs_Å": {"Pr–Pr": 3.74}, "lowest_mixture_of_other_formulas": [{"formula": "Pr2O3", "space_group": "Ia-3", "share_of_atoms": 0.5, "formation_energy_eV_per_atom": -3.548, "structure_is_from": "the Materials Project"}, {"formula": "Pr2OTe2", "space_group": "P2_1/c", "share_of_atoms": 0.5, "formation_energy_eV_per_atom": -2.357, "structure_is_by_analogy": true}], "energy_above_that_mixture_meV_per_atom": -182}, "measured": ["Measured at an unlisted temperature: a = 4.056 Å and c = 12.858 Å (Weber and Schleid, Zeitschrift für anorganische und allgemeine Chemie 625, 1833, 1999; COD 1522147). The relaxed volume is 3.7% larger. In the measured cell, the relaxed fractional coordinates put every atom within 0.01 Å of its measured place.", "The measured optical gap is about 2.6 eV, at an unstated temperature, from a diffuse-reflectance Tauc plot, on a powder, taken here to be of the form with space group I4/mmm (Orr et al., Inorganic Chemistry, 2022). The calculation holds the 4f electrons of Pr in the core, and so leaves out their levels, which may set a measured gap.", "Measured: volume 21.16 Å³/atom (diffraction)."], "structure": {"cell": {"a": 4.097, "c": 13.063}, "sites": [["Pr", "4e", 0, 0, 0.3406], ["O", "4d", 0, 0.5, 0.25], ["Te", "2a", 0, 0, 0]], "relaxed_in": "r²SCAN", "before_relaxation": {"source": "a measured one from the Crystallography Open Database", "space_group": "I4/mmm", "cell": {"a": 4.056, "c": 12.858}, "sites": [["Pr", "4e", 0, 0, 0.3409], ["O", "4d", 0, 0.5, 0.25], ["Te", "2a", 0, 0, 0]]}}, "notes_on_the_results": {"notes": ["Through its 4 O and 4 Te, Pr shares faces with 5 Pr, edges with 8 Pr, and corners with 8 Pr.", "Learned potentials relaxed some other structures of this formula and put them higher, and DFT didn't calculate them. The nearest are in space groups P6_3/mmc and P-3m1, and are estimated to lie about 85 and 90 meV per atom higher.", "The relaxed crystal is itself among the listed phases, one from the Materials Project, and the Materials Project or the COD lists a sample in its space group.", "No moments survive from a start with parallel spins.", "The band gap is indirect, from a point near k = (0.37, 0, 0) to a point near k = (0.42, 0.42, 0.92). The least direct gap lies at Γ. Here k is in the reciprocal axes of the conventional cell.", "In VASP's r²SCAN, the gap with spin–orbit coupling is 1.94 eV, against 2.06 eV without it. Its band edges weren't searched for again with spin–orbit coupling, so its gap with that may be too wide."]}, "run_times": {"relaxation_and_ground_state": ["Our DFT code, r²SCAN single point, 2 runs (5 atoms): 6 s (400 k-points) and 8 s (100 k-points, spin-polarised) on 4 vCPUs (AMD EPYC).", "Our DFT code, r²SCAN relaxation (5 atoms, 100 k-points, 5 steps): 8 s on 4 vCPUs (AMD EPYC).", "Our DFT code, r²SCAN single point with band energies, 2 runs (5 atoms, 100 k-points): 6 s (bands at 62 k-points) and 7 s (bands at 35 k-points) on 4 vCPUs (AMD EPYC)."]}}